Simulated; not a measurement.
{"formula": "MgHgSe2", "space_group": "P3m1", "property": "Bader charges", "method": {"name": "r²SCAN+rVV10, with Bader's analysis of the density", "program": "our DFT code", "known_error": "In our tests on over 100 crystals, our DFT code's and VASP's mean charges of an element differed by 0.01 e in the median, and by about 0.3 e at most, in perchlorates, where our DFT code's match a calculation with all the electrons."}, "notes": ["Sites are numbered by element in the order of the structure's list, and are given only where an element's atoms differ by 0.05 e or more.", "A Bader charge is not an oxidation state: in a salt it's usually smaller, and in an alloy it also counts how the atoms share the space.", "Our own script averages the atoms' charges, and gives any maximum of the density on a bond between two like atoms of a non-metal or metalloid to those atoms.", "The values leave out spin–orbit coupling.", "The remaining notes are on the crystal's structure and ground state.", "Without spin–orbit coupling, a narrow gap in r²SCAN+rVV10 of a compound of Sb, Te, Hg or Tl can be too wide as well as too narrow.", "With spin–orbit coupling a gap in r²SCAN+rVV10 is usually too narrow, so it needn't be nearer the real one than the gap without."], "caution": "The crystal's structure or ground state is in some doubt; see the notes after the results.", "values": {"mean_charges_e": {"Mg": 1.67, "Hg": 0.44, "Se": -1.06}, "charges_of_unlike_sites_e": {"Se1": -1.17, "Se2": -0.94}, "mean_basin_volumes_Å3": {"Mg": 6.4, "Hg": 26.1, "Se": 32.9}}, "structure": {"cell": {"a": 4.061, "c": 6.881}, "sites": [["Mg", "1a", 0, 0, 0], ["Hg", "1b", "1/3", "2/3", 0.4706], ["Se", "1b", "1/3", "2/3", 0.8377], ["Se", "1c", "2/3", "1/3", 0.2608]], "relaxed_in": "r²SCAN+rVV10", "starting_structure": "a calculated one from the Alexandria database"}, "ground_state": {"method": "r²SCAN+rVV10", "program": "our DFT code", "energy_above_hull_meV_per_atom": 80, "magnetic_order": "none"}, "notes_on_the_results": {"notes": ["The remaining notes are on the crystal's structure and ground state.", "Another structure of this formula, one from Alexandria in space group Pmn2_1, lies 45 meV per atom below the crystal."]}, "run_times": {"this_property": ["Our DFT code, r²SCAN+rVV10 single point with Bader charges (4 atoms, 450 k-points): 16 s on 4 vCPUs (Intel Xeon)."]}}